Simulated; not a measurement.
{"formula": "K2BiNpO6", "space_group": "Fm-3m", "property": "orbital make-up of the electronic states", "method": {"name": "r²SCAN, with Löwdin's projections of the states", "program": "our DFT code", "known_error": "In our tests on 61 crystals, our DFT code and VASP agreed within 0.05 eV on a centre and 1 point on a share nine times in ten, but another choice of orbitals often changes a share by 10 to 60% of itself, and typically moves a centre by 0.1 eV, or by 0.3 for an early metal's d and 0.7 for a metal's p."}, "notes": ["Our DFT code projects the states on free atoms' orbitals, made orthogonal by Löwdin's method, and our own script averages over energy, so counts and shares are approximate.", "A shell's centre is the mean energy of the middle 80% of its filled states, over all its element's atoms, and its marks are the means around their 10% and 90% points. Its count includes its share of the bonds, so a formally empty shell has one too.", "What a shell has below the lowest energy that is counted, as in the 2s bands of N, O and F, is left out, so its count can be short.", "Energies are from the valence-band top, and states are counted down to −12 eV, or −17 for K 3p and Bi 6s. A shell may have gaps between its marks, so its centre is a mean and needn't be a level. Weight in a distant band can pull a mark far out, and the centre too.", "In reality the 5f states of Np are much changed by spin–orbit coupling and by correlation, which are left out, so their figures are only a rough guide.", "The shares of the highest filled and the lowest empty state are means over any states that are degenerate with them. Those within 0.3 eV can differ, since a flatter band nearby can outweigh that state.", "The rest of the states lies in shells that aren't named, such as most elements' outer s, or in no orbital, as between the atoms. Most metals' empty p shells aren't projected on, so their neighbours' counts and shares take in part of that weight.", "The d shell of Np is wide enough to take in part of the neighbours' states, so its weight in the filled states can be too high.", "These states are calculated without spin–orbit coupling, which would split Bi 6p.", "The remaining notes are on the crystal's structure and ground state.", "Where empty 5f levels set the gap, that in r²SCAN can be far narrower than a hybrid functional's, and we haven't tested it against measurement.", "With spin–orbit coupling a gap in r²SCAN is usually too narrow, so it needn't be nearer the real one than the gap without."], "structure": {"cell": {"a": 8.655}, "sites": [["K", "8c", 0.25, 0.25, 0.25], ["Bi", "4a", 0, 0, 0], ["Np", "4b", 0.5, 0.5, 0.5], ["O", "24e", 0.2669, 0, 0]], "relaxed_in": "r²SCAN", "starting_structure": "a calculated one from the Alexandria database"}, "values": {"filled_shells": {"K 3p": {"electrons_per_atom": 6.0, "centre_eV": -12.49, "lower_mark_eV": -12.5, "upper_mark_eV": -12.4}, "Bi 6s": {"electrons_per_atom": 1.7, "centre_eV": -8.06, "lower_mark_eV": -11.4, "upper_mark_eV": -0.5}, "Bi 6p": {"electrons_per_atom": 1.2, "centre_eV": -4.09, "lower_mark_eV": -5.0, "upper_mark_eV": -2.0}, "Np 6d": {"electrons_per_atom": 1.8, "centre_eV": -3.62, "lower_mark_eV": -4.6, "upper_mark_eV": -3.0}, "Np 5f": {"electrons_per_atom": 3.5, "centre_eV": -2.51, "lower_mark_eV": -3.6, "upper_mark_eV": -0.4}, "O 2p": {"electrons_per_atom": 4.7, "centre_eV": -2.48, "lower_mark_eV": -4.4, "upper_mark_eV": -0.9}}, "shares_within_0.3_eV_of_the_valence_band_top_percent": {"O 2p": 52, "Np 5f": 26, "Bi 6s": 12, "Np 6d": 1, "the rest": 9}, "shares_within_0.3_eV_of_the_conduction_band_bottom_percent": {"Np 5f": 100}, "shares_of_the_highest_filled_state_percent": {"O 2p": 65, "Bi 6s": 23, "the rest": 11}, "shares_of_the_lowest_empty_state_percent": {"Np 5f": 100}}, "ground_state": {"method": "r²SCAN", "program": "our DFT code", "energy_above_hull_meV_per_atom": 36, "magnetic_order": "none"}, "notes_on_the_results": {"notes": ["The highest energy at which K 3p holds most of the states is −12.43 eV, and the next band begins 2.60 eV above that."]}, "run_times": {"this_property": ["Our DFT code, r²SCAN single point with density of states (10 atoms, 6×6×6 k-mesh, 11×11×11 k-mesh for the density of states): 10 s on 16 vCPUs (Intel Xeon)."]}}